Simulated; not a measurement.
{"series": "on β-Si₃N₄(0001) with 6.0 NH₂ and 6.0 NH per nm²: first SiMe₂L₂ binds at N–H and loses L as HL; and in this step NH₃ replaces the grafted group's L with NH₂, releasing HL", "what_changes": "the ligand L", "about": "These values are gathered from the members' own records, and the series may have further members that aren't given here. A pair of members is compared in the methods that have both. The methods disagree on it if two put it in opposite orders, each by more than any stated margin, and it's otherwise too close to tell if one is within that margin. Signs are counted likewise. A percentage is null where the mean size is within the margin. Agreement between methods doesn't show that they're right.", "quantities": [{"quantity": "the barrier from the lowest earlier minimum on the surface to the saddle, in eV", "methods_and_checks": ["Plane-wave PAW DFT on slabs in VASP 6.6.1, with no zero-point terms. A learned potential proposed the structures, r²SCAN+rVV10 converged them, and any other method is a single point on those. This sort of step missed our check against measurements. Against 4 measured apparent activation energies, of silanes with silica's OH and of water with Al–CH₃, with zero-point terms added, r²SCAN+rVV10 was off by 0.27 eV on average (31% of their mean size), and too low in 2. On the same structures the error was 0.26 eV (30%) in HSE06-D3(BJ), 0.28 eV (33%) in rev-vdW-DF2, 0.48 eV (56%) in RPBE. Of 5 differences over 0.3 eV between those cases, r²SCAN+rVV10 had the right sign in 3, and was off by 0.45 eV (55%) on average. One reference was measured in supercritical CO₂, and one is our slope through two measured rates. No barrier of a metal precursor, or on a nitride, was checked. As a rough test of energies, one molecule's ligand exchanges in r²SCAN+rVV10 released this share of a whole cycle's measured heat, which includes the film's condensation: 72% for Al₂O₃. These checks, and any counts of repeated searches, are from calculations in our DFT code, another code. On our DFT code's structures for 81 cases, VASP's barriers and energies differed from that code's by a mean 0.016 eV in r²SCAN+rVV10 (1.4% of their mean size), by 0.009 eV or less in HSE06-D3(BJ) and RPBE (under 1%), and by 0.031 eV in rev-vdW-DF2 (3%). In the 38 quickest of 64 cases that were repeated whole, r²SCAN+rVV10's values differed by a median 0.013 eV (1%). But three of those searches ended with another path or site, and had values up to fourfold, or 1.5 eV, apart. RPBE has no dispersion term, so can put a state that dispersion binds, as it does a large adsorbed molecule, far too high. The methods' agreement is therefore also counted without it."], "members": [{"member": "Cl", "note": "Its own record lists a doubt.", "r²SCAN+rVV10": 0.63, "HSE06-D3(BJ)": 0.66, "rev-vdW-DF2": 0.64, "RPBE": 0.89}, {"member": "H", "note": "Its own record lists a doubt.", "r²SCAN+rVV10": 1.66, "HSE06-D3(BJ)": 1.68, "rev-vdW-DF2": 1.63, "RPBE": 1.93}], "agreement": {"margin": 0.03, "all methods but RPBE": {"on_each_member's_sign": {"agree": 2, "disagree": 0}, "on_each_pair's_order": {"agree": 1, "disagree": 0}}, "all methods": {"on_each_member's_sign": {"agree": 2, "disagree": 0}, "on_each_pair's_order": {"agree": 1, "disagree": 0}}, "HSE06-D3(BJ) against r²SCAN+rVV10": {"on_each_member's_sign": {"agree": 2, "disagree": 0}, "on_each_pair's_order": {"agree": 1, "disagree": 0}, "mean_difference": 0.025, "mean_absolute_difference_as_percent_of_the_mean_size": 2.2, "mean_absolute_difference_in_changes_between_members_as_percent_of_their_mean_size": 1.0}, "rev-vdW-DF2 against r²SCAN+rVV10": {"on_each_member's_sign": {"agree": 2, "disagree": 0}, "on_each_pair's_order": {"agree": 1, "disagree": 0}, "mean_difference": -0.01, "mean_absolute_difference_as_percent_of_the_mean_size": 1.7, "mean_absolute_difference_in_changes_between_members_as_percent_of_their_mean_size": 3.9}, "RPBE against r²SCAN+rVV10": {"on_each_member's_sign": {"agree": 2, "disagree": 0}, "on_each_pair's_order": {"agree": 1, "disagree": 0}, "mean_difference": 0.265, "mean_absolute_difference_as_percent_of_the_mean_size": 23.1, "mean_absolute_difference_in_changes_between_members_as_percent_of_their_mean_size": 1.0}}}, {"quantity": "the largest rise on the whole way from the reactants to the products, any desorption included, in eV", "methods_and_checks": ["Plane-wave PAW DFT on slabs in VASP 6.6.1, with no zero-point terms. A learned potential proposed the structures, r²SCAN+rVV10 converged them, and any other method is a single point on those. This sort of step missed our check against measurements. Against 4 measured apparent activation energies, of silanes with silica's OH and of water with Al–CH₃, with zero-point terms added, r²SCAN+rVV10 was off by 0.27 eV on average (31% of their mean size), and too low in 2. On the same structures the error was 0.26 eV (30%) in HSE06-D3(BJ), 0.28 eV (33%) in rev-vdW-DF2, 0.48 eV (56%) in RPBE. Of 5 differences over 0.3 eV between those cases, r²SCAN+rVV10 had the right sign in 3, and was off by 0.45 eV (55%) on average. One reference was measured in supercritical CO₂, and one is our slope through two measured rates. No barrier of a metal precursor, or on a nitride, was checked. As a rough test of energies, one molecule's ligand exchanges in r²SCAN+rVV10 released this share of a whole cycle's measured heat, which includes the film's condensation: 72% for Al₂O₃. These checks, and any counts of repeated searches, are from calculations in our DFT code, another code. On our DFT code's structures for 81 cases, VASP's barriers and energies differed from that code's by a mean 0.016 eV in r²SCAN+rVV10 (1.4% of their mean size), by 0.009 eV or less in HSE06-D3(BJ) and RPBE (under 1%), and by 0.031 eV in rev-vdW-DF2 (3%). In the 38 quickest of 64 cases that were repeated whole, r²SCAN+rVV10's values differed by a median 0.013 eV (1%). But three of those searches ended with another path or site, and had values up to fourfold, or 1.5 eV, apart. RPBE has no dispersion term, so can put a state that dispersion binds, as it does a large adsorbed molecule, far too high. The methods' agreement is therefore also counted without it."], "members": [{"member": "Cl", "note": "Its own record lists a doubt.", "r²SCAN+rVV10": 1.13, "HSE06-D3(BJ)": 1.15, "rev-vdW-DF2": 1.1, "RPBE": 0.89}, {"member": "H", "note": "Its own record lists a doubt.", "r²SCAN+rVV10": 1.66, "HSE06-D3(BJ)": 1.68, "rev-vdW-DF2": 1.63, "RPBE": 1.93}], "agreement": {"margin": 0.03, "all methods but RPBE": {"on_each_member's_sign": {"agree": 2, "disagree": 0}, "on_each_pair's_order": {"agree": 1, "disagree": 0}}, "all methods": {"on_each_member's_sign": {"agree": 2, "disagree": 0}, "on_each_pair's_order": {"agree": 1, "disagree": 0}}, "HSE06-D3(BJ) against r²SCAN+rVV10": {"on_each_member's_sign": {"agree": 2, "disagree": 0}, "on_each_pair's_order": {"agree": 1, "disagree": 0}, "mean_difference": 0.02, "mean_absolute_difference_as_percent_of_the_mean_size": 1.4, "mean_absolute_difference_in_changes_between_members_as_percent_of_their_mean_size": 0.0}, "rev-vdW-DF2 against r²SCAN+rVV10": {"on_each_member's_sign": {"agree": 2, "disagree": 0}, "on_each_pair's_order": {"agree": 1, "disagree": 0}, "mean_difference": -0.03, "mean_absolute_difference_as_percent_of_the_mean_size": 2.2, "mean_absolute_difference_in_changes_between_members_as_percent_of_their_mean_size": 0.0}, "RPBE against r²SCAN+rVV10": {"on_each_member's_sign": {"agree": 2, "disagree": 0}, "on_each_pair's_order": {"agree": 1, "disagree": 0}, "mean_difference": 0.015, "mean_absolute_difference_as_percent_of_the_mean_size": 18.3, "mean_absolute_difference_in_changes_between_members_as_percent_of_their_mean_size": 96.2}}}, {"quantity": "the saddle's energy from the gas, in eV", "methods_and_checks": ["Plane-wave PAW DFT on slabs in VASP 6.6.1, with no zero-point terms. A learned potential proposed the structures, r²SCAN+rVV10 converged them, and any other method is a single point on those. This sort of step missed our check against measurements. Against 4 measured apparent activation energies, of silanes with silica's OH and of water with Al–CH₃, with zero-point terms added, r²SCAN+rVV10 was off by 0.27 eV on average (31% of their mean size), and too low in 2. On the same structures the error was 0.26 eV (30%) in HSE06-D3(BJ), 0.28 eV (33%) in rev-vdW-DF2, 0.48 eV (56%) in RPBE. Of 5 differences over 0.3 eV between those cases, r²SCAN+rVV10 had the right sign in 3, and was off by 0.45 eV (55%) on average. One reference was measured in supercritical CO₂, and one is our slope through two measured rates. No barrier of a metal precursor, or on a nitride, was checked. As a rough test of energies, one molecule's ligand exchanges in r²SCAN+rVV10 released this share of a whole cycle's measured heat, which includes the film's condensation: 72% for Al₂O₃. These checks, and any counts of repeated searches, are from calculations in our DFT code, another code. On our DFT code's structures for 81 cases, VASP's barriers and energies differed from that code's by a mean 0.016 eV in r²SCAN+rVV10 (1.4% of their mean size), by 0.009 eV or less in HSE06-D3(BJ) and RPBE (under 1%), and by 0.031 eV in rev-vdW-DF2 (3%). In the 38 quickest of 64 cases that were repeated whole, r²SCAN+rVV10's values differed by a median 0.013 eV (1%). But three of those searches ended with another path or site, and had values up to fourfold, or 1.5 eV, apart. RPBE has no dispersion term, so can put a state that dispersion binds, as it does a large adsorbed molecule, far too high. The methods' agreement is therefore also counted without it."], "members": [{"member": "Cl", "note": "Its own record lists a doubt.", "r²SCAN+rVV10": 0.28, "HSE06-D3(BJ)": 0.3, "rev-vdW-DF2": 0.3, "RPBE": 0.84}, {"member": "H", "note": "Its own record lists a doubt.", "r²SCAN+rVV10": 1.37, "HSE06-D3(BJ)": 1.39, "rev-vdW-DF2": 1.36, "RPBE": 1.95}], "agreement": {"margin": 0.03, "all methods but RPBE": {"on_each_member's_sign": {"agree": 2, "disagree": 0}, "on_each_pair's_order": {"agree": 1, "disagree": 0}}, "all methods": {"on_each_member's_sign": {"agree": 2, "disagree": 0}, "on_each_pair's_order": {"agree": 1, "disagree": 0}}, "HSE06-D3(BJ) against r²SCAN+rVV10": {"on_each_member's_sign": {"agree": 2, "disagree": 0}, "on_each_pair's_order": {"agree": 1, "disagree": 0}, "mean_difference": 0.02, "mean_absolute_difference_as_percent_of_the_mean_size": 2.4, "mean_absolute_difference_in_changes_between_members_as_percent_of_their_mean_size": 0.0}, "rev-vdW-DF2 against r²SCAN+rVV10": {"on_each_member's_sign": {"agree": 2, "disagree": 0}, "on_each_pair's_order": {"agree": 1, "disagree": 0}, "mean_difference": 0.005, "mean_absolute_difference_as_percent_of_the_mean_size": 1.8, "mean_absolute_difference_in_changes_between_members_as_percent_of_their_mean_size": 2.8}, "RPBE against r²SCAN+rVV10": {"on_each_member's_sign": {"agree": 2, "disagree": 0}, "on_each_pair's_order": {"agree": 1, "disagree": 0}, "mean_difference": 0.57, "mean_absolute_difference_as_percent_of_the_mean_size": 69.1, "mean_absolute_difference_in_changes_between_members_as_percent_of_their_mean_size": 1.8}}}, {"quantity": "the adsorption energy, in eV", "methods_and_checks": ["Plane-wave PAW DFT on slabs in VASP 6.6.1, with no zero-point terms. A learned potential proposed the structures, r²SCAN+rVV10 converged them, and any other method is a single point on those. This sort of step missed our check against measurements. Against 4 measured apparent activation energies, of silanes with silica's OH and of water with Al–CH₃, with zero-point terms added, r²SCAN+rVV10 was off by 0.27 eV on average (31% of their mean size), and too low in 2. On the same structures the error was 0.26 eV (30%) in HSE06-D3(BJ), 0.28 eV (33%) in rev-vdW-DF2, 0.48 eV (56%) in RPBE. Of 5 differences over 0.3 eV between those cases, r²SCAN+rVV10 had the right sign in 3, and was off by 0.45 eV (55%) on average. One reference was measured in supercritical CO₂, and one is our slope through two measured rates. No barrier of a metal precursor, or on a nitride, was checked. As a rough test of energies, one molecule's ligand exchanges in r²SCAN+rVV10 released this share of a whole cycle's measured heat, which includes the film's condensation: 72% for Al₂O₃. These checks, and any counts of repeated searches, are from calculations in our DFT code, another code. On our DFT code's structures for 81 cases, VASP's barriers and energies differed from that code's by a mean 0.016 eV in r²SCAN+rVV10 (1.4% of their mean size), by 0.009 eV or less in HSE06-D3(BJ) and RPBE (under 1%), and by 0.031 eV in rev-vdW-DF2 (3%). In the 38 quickest of 64 cases that were repeated whole, r²SCAN+rVV10's values differed by a median 0.013 eV (1%). But three of those searches ended with another path or site, and had values up to fourfold, or 1.5 eV, apart. RPBE has no dispersion term, so can put a state that dispersion binds, as it does a large adsorbed molecule, far too high. The methods' agreement is therefore also counted without it."], "members": [{"member": "Cl", "note": "Its own record lists a doubt.", "r²SCAN+rVV10": -0.35, "HSE06-D3(BJ)": -0.35, "rev-vdW-DF2": -0.34, "RPBE": -0.04}, {"member": "H", "note": "Its own record lists a doubt.", "r²SCAN+rVV10": -0.29, "HSE06-D3(BJ)": -0.29, "rev-vdW-DF2": -0.27, "RPBE": 0.01}], "agreement": {"margin": 0.03, "all methods but RPBE": {"on_each_member's_sign": {"agree": 2, "disagree": 0}, "on_each_pair's_order": {"agree": 1, "disagree": 0}}, "all methods": {"on_each_member's_sign": {"agree": 1, "disagree": 0, "too_close_to_tell": 1}, "on_each_pair's_order": {"agree": 1, "disagree": 0}}, "HSE06-D3(BJ) against r²SCAN+rVV10": {"on_each_member's_sign": {"agree": 2, "disagree": 0}, "on_each_pair's_order": {"agree": 1, "disagree": 0}, "mean_difference": 0.0, "mean_absolute_difference_as_percent_of_the_mean_size": 0.0, "mean_absolute_difference_in_changes_between_members_as_percent_of_their_mean_size": 0.0}, "rev-vdW-DF2 against r²SCAN+rVV10": {"on_each_member's_sign": {"agree": 2, "disagree": 0}, "on_each_pair's_order": {"agree": 1, "disagree": 0}, "mean_difference": 0.015, "mean_absolute_difference_as_percent_of_the_mean_size": 4.7, "mean_absolute_difference_in_changes_between_members_as_percent_of_their_mean_size": 16.7}, "RPBE against r²SCAN+rVV10": {"on_each_member's_sign": {"agree": 1, "disagree": 0, "too_close_to_tell": 1}, "on_each_pair's_order": {"agree": 1, "disagree": 0}, "mean_difference": 0.305, "mean_absolute_difference_as_percent_of_the_mean_size": 95.3, "mean_absolute_difference_in_changes_between_members_as_percent_of_their_mean_size": 16.7}}}, {"quantity": "the reaction energy, in eV", "methods_and_checks": ["Plane-wave PAW DFT on slabs in VASP 6.6.1, with no zero-point terms. A learned potential proposed the structures, r²SCAN+rVV10 converged them, and any other method is a single point on those. This sort of step missed our check against measurements. Against 4 measured apparent activation energies, of silanes with silica's OH and of water with Al–CH₃, with zero-point terms added, r²SCAN+rVV10 was off by 0.27 eV on average (31% of their mean size), and too low in 2. On the same structures the error was 0.26 eV (30%) in HSE06-D3(BJ), 0.28 eV (33%) in rev-vdW-DF2, 0.48 eV (56%) in RPBE. Of 5 differences over 0.3 eV between those cases, r²SCAN+rVV10 had the right sign in 3, and was off by 0.45 eV (55%) on average. One reference was measured in supercritical CO₂, and one is our slope through two measured rates. No barrier of a metal precursor, or on a nitride, was checked. As a rough test of energies, one molecule's ligand exchanges in r²SCAN+rVV10 released this share of a whole cycle's measured heat, which includes the film's condensation: 72% for Al₂O₃. These checks, and any counts of repeated searches, are from calculations in our DFT code, another code. On our DFT code's structures for 81 cases, VASP's barriers and energies differed from that code's by a mean 0.016 eV in r²SCAN+rVV10 (1.4% of their mean size), by 0.009 eV or less in HSE06-D3(BJ) and RPBE (under 1%), and by 0.031 eV in rev-vdW-DF2 (3%). In the 38 quickest of 64 cases that were repeated whole, r²SCAN+rVV10's values differed by a median 0.013 eV (1%). But three of those searches ended with another path or site, and had values up to fourfold, or 1.5 eV, apart. RPBE has no dispersion term, so can put a state that dispersion binds, as it does a large adsorbed molecule, far too high. The methods' agreement is therefore also counted without it."], "members": [{"member": "Cl", "note": "Its own record lists a doubt.", "r²SCAN+rVV10": 0.64, "HSE06-D3(BJ)": 0.68, "rev-vdW-DF2": 0.64, "RPBE": 0.66}, {"member": "H", "note": "Its own record lists a doubt.", "r²SCAN+rVV10": -0.48, "HSE06-D3(BJ)": -0.38, "rev-vdW-DF2": -0.44, "RPBE": -0.15}], "agreement": {"margin": 0.03, "all methods but RPBE": {"on_each_member's_sign": {"agree": 2, "disagree": 0}, "on_each_pair's_order": {"agree": 1, "disagree": 0}}, "all methods": {"on_each_member's_sign": {"agree": 2, "disagree": 0}, "on_each_pair's_order": {"agree": 1, "disagree": 0}}, "HSE06-D3(BJ) against r²SCAN+rVV10": {"on_each_member's_sign": {"agree": 2, "disagree": 0}, "on_each_pair's_order": {"agree": 1, "disagree": 0}, "mean_difference": 0.07, "mean_absolute_difference_as_percent_of_the_mean_size": 12.5, "mean_absolute_difference_in_changes_between_members_as_percent_of_their_mean_size": 5.4}, "rev-vdW-DF2 against r²SCAN+rVV10": {"on_each_member's_sign": {"agree": 2, "disagree": 0}, "on_each_pair's_order": {"agree": 1, "disagree": 0}, "mean_difference": 0.02, "mean_absolute_difference_as_percent_of_the_mean_size": 3.6, "mean_absolute_difference_in_changes_between_members_as_percent_of_their_mean_size": 3.6}, "RPBE against r²SCAN+rVV10": {"on_each_member's_sign": {"agree": 2, "disagree": 0}, "on_each_pair's_order": {"agree": 1, "disagree": 0}, "mean_difference": 0.175, "mean_absolute_difference_as_percent_of_the_mean_size": 31.2, "mean_absolute_difference_in_changes_between_members_as_percent_of_their_mean_size": 27.7}}}]}